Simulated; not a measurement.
{"formula": "Fr2NaMoF6", "space_group": "Fm-3m", "property": "relaxed structure and formation energy", "method": {"name": "r²SCAN+U (U = 2.7 eV on Mo)", "program": "dft", "known_error": "On oxides and halides with a U in our tests, it missed measured formation enthalpies by 0.03 eV per atom and volumes by 1% on average."}, "notes": ["A learned potential took the relaxation's first steps, and DFT finished it. No distortion of lower symmetry was looked for, except any that an order of spins or orbitals brings, so the crystal may be unstable against one.", "The values with spin–orbit coupling rest on a further run, with no atom moved and the spins started along c. All the others leave it out.", "The hull is built from a list of measured and predicted phases of these elements, in the same method. Most of those were relaxed by a learned potential and then loosely by DFT, which in a few left the potential's cell as it was.", "The energies of the metals with a U, and of O₂, F₂ and Cl₂, each have a shift that is fitted to measured formation enthalpies.", "In our tests on fluorides of Cr and Co, the method favoured the metal's higher valence by about 0.2 eV per metal atom, which bears on the energy above the hull.", "The formation energy is relative to bcc Fr (a calculated form, as the solid has never been made), bcc Na, Mo's fitted energy and F₂'s fitted energy.", "Our list of phases has no other structure of this formula, so none was compared.", "Nearly all the compounds of Fr from which the hull is built are copies of like elements' compounds, so a missing competing phase is likelier than usual.", "Francium has no stable isotope, so this crystal is radioactive.", "The gap in r²SCAN+U may be too narrow, but a U on Mo or W can also open a gap in a crystal that is really a metal.", "r²SCAN+U can choose the wrong magnetic order, or give one to a crystal that really has none."], "caution": "Some of these results are doubtful; see the notes after them.", "values": {"formation_energy_eV_per_atom": -2.983, "energy_above_hull_meV_per_atom": 0, "band_gap_eV": 4.65, "gap_is_direct": false, "least_direct_gap_eV": 4.73, "density_g_per_cm3": 6.23, "volume_Å3_per_atom": 18.09, "magnetic_order": "ferromagnetic", "kind_of_order_is_decided_in_this_method": false, "net_moment_μB_per_formula_unit": 3.0, "formation_energy_with_spin_orbit_eV_per_atom": -2.982, "band_gap_with_spin_orbit_eV": 4.62, "dimensions_of_bonding": 3, "is_polar": false, "nearest_neighbours_Å": {"Mo–F": 2.08, "Na–F": 2.41, "Fr–F": 3.18}, "neighbours": {"Fr": "12 F at 3.18 Å [FrF₁₂ cuboctahedron]", "Na": "6 F at 2.41 Å [NaF₆ octahedron]", "Mo": "6 F at 2.08 Å [MoF₆ octahedron]", "F": "1 Mo at 2.08 Å, 1 Na at 2.41 Å and 4 Fr at 3.18 Å"}, "shortest_distances_of_other_pairs_Å": {"Fr–Na": 3.89, "Fr–Mo": 3.89}, "lowest_mixture_of_other_formulas": [{"formula": "Fr2MoF5", "space_group": "P4/mmm", "share_of_atoms": 0.8, "formation_energy_eV_per_atom": -2.93, "structure_is_by_analogy": true}, {"formula": "NaF", "space_group": "Fm-3m", "share_of_atoms": 0.2, "formation_energy_eV_per_atom": -2.962, "structure_is_from": "the Materials Project"}], "energy_above_that_mixture_meV_per_atom": -47}, "structure": {"cell": {"a": 8.978}, "sites": [["Fr", "8c", 0.25, 0.25, 0.25], ["Na", "4a", 0, 0, 0], ["Mo", "4b", 0.5, 0.5, 0.5], ["F", "24e", 0.268, 0, 0]], "relaxed_in": "r²SCAN+U (U = 2.7 eV on Mo)", "before_relaxation": {"source": "a guess, made by putting other elements into another crystal's structure, with its cell estimated from like compounds, by learned potentials and a fit to DFT's volumes", "space_group": "Fm-3m", "cell": {"a": 8.949}, "sites": [["Fr", "8c", 0.25, 0.25, 0.25], ["Na", "4a", 0, 0, 0], ["Mo", "4b", 0.5, 0.5, 0.5], ["F", "24e", 0.2659, 0, 0]]}}, "notes_on_the_results": {"notes": ["Another state ties with parallel spins, which are shown by convention.", "The lowest orders that were compared lie within 1 meV per magnetic atom of each other, so in this method the crystal would order only below about 10 K, if at all, unless other pairs of spins couple more strongly.", "Through its 6 F, Na shares corners with 6 Mo. Through its 6 F, Mo shares corners with 6 Na. That count leaves out Fr.", "The relaxed crystal is itself among the listed phases, one built by analogy with a form of Cs₂NaMoF₆.", "The magnetic order is undecided, since the lowest states are too close to rank with confidence.", "The gap depends on the order: in r²SCAN+U and on the same k-points, another state, with opposed spins and no net moment, has a gap that is 0.11 eV wider.", "Occupations of the d shells' natural orbitals, out of 1 for each spin, with U = 2.7 eV on Mo: Mo, majority 0.99 × 3, 0.23 × 2 and minority 0.20 × 2, 0.09 × 3.", "The band gap is indirect, from X to Γ. Both edges of the gap belong to the majority spin. The least direct gap within one spin lies at Γ."]}, "run_times": {"relaxation_and_ground_state": ["The learned potential PET-MAD, first guess at the structure, which DFT may not use (10 atoms): 11 s on 4 vCPUs (AMD EPYC).", "r²SCAN+U single point, 6 runs: from 4 s (10 atoms, 4×4×4 k-mesh, light settings) to 13 s (10 atoms, 6×6×6 k-mesh, spin-polarised) on 4 vCPUs, summing to 62 s.", "r²SCAN+U single point (20 atoms, 108 k-points, spin-polarised): 14 s on 16 vCPUs (AMD EPYC).", "r²SCAN+U relaxation (10 atoms, 4×4×4 k-mesh, spin-polarised, 4 steps): 39 s on 4 vCPUs (Intel Xeon).", "r²SCAN+U single point with band energies, 3 runs (10 atoms, spin-polarised): from 16 s (6×6×6 k-mesh, bands at 33 k-points) to 39 s (6×6×6 k-mesh, bands at 11 k-points) on 4 vCPUs, summing to 71 s.", "r²SCAN+U+SOC single point with band energies (10 atoms, 3×3×3 k-mesh, bands at 13 k-points): 44 s on 4 vCPUs (AMD EPYC).", "Together these used 19 vCPU-minutes."]}}